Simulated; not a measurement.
{"step": "cyclo[CCCHCHCH]* → CHCHCHCC*", "face": "PtSi(011)", "about": "Part of a network of reactions for the thermal atomic layer deposition of PtSi on itself. The slab was cut from the crystal at rev-vdW-DF2's lattice (a = 5.657, b = 3.626, c = 5.967 Å), and is 8.2 Å thick, with its lowest 50% of atoms held and Si outermost. In rev-vdW-DF2 it had the lowest surface energy of 37 endings of 9 low-index faces that aren't polar, each in its smallest cell, at chemical potentials midway between those of the film's equilibria with its two neighbouring solids. In rev-vdW-DF2's tests of this slab with Cl, CO and an adatom, a finer k-mesh than the energies' moved an energy of adsorption by up to 0.02 eV (1.4%), and more held layers by 0.11 eV (9.7%), where the percentages are of those energies' mean size.", "method": "Plane-wave PAW DFT in our DFT code. rev-vdW-DF2 made the structures and vibrations, from starts that learned potentials proposed, and r²SCAN+rVV10, optB88-vdW and RPBE are single points on those structures. optB88-vdW is close kin to rev-vdW-DF2, so their agreement shows little, and RPBE has no dispersion, so it binds large fragments too weakly. A star marks what is adsorbed. Each fragment is alone in its cell on a clean face, where a film that grows is crowded and rough. Energies are electronic, with no zero-point energy unless they say so. The slab is Pt48Si48, with its lowest 48 atoms held, in a cell of 1.58 nm² by 25 Å, with a dipole correction. Its k-mesh is 2×2 shifted for structures and 2×2 shifted for energies, which are extrapolated from a Gaussian smearing of 0.2 eV. Each energy had a search for lower electronic states. rev-vdW-DF2's also tested for a magnet, and the other methods have spin only where it found one. Wavenumbers are with the slab held still, so by the reduced mass the stretch of a bond to one of its atoms is too low, by up to about half where that atom is much the lighter. Reactants and products are each at their lowest found, and apart, from runs that aren't among those timed here. Atoms count as bonded within 1.22 times the sum of their covalent radii plus 0.1 Å, and hollows of different stacking aren't told apart.", "search": "The learned potential PET-MAD began 18 scans and 40 guesses with the bonds half made, and refined the lowest, which it also tried at 24 other places. Another learned potential climbed from 32 copies of the lowest tops. DFT tried 4 of the lowest paths, and a lower one may exist. Moves between sites and conformers are taken to be faster than the step. One calculator jumped between all these structures, which is the likely cause of any warning on its trajectory's energy.", "known_errors": ["Against 15 barriers of small molecules on Ru, Rh, Ir and NiAl, derived from measurements (three are those of functionals that match molecular beams, one of them RPBE), the mean absolute error was 0.41 eV (46% of the mean size) in rev-vdW-DF2, 0.50 (55%) in r²SCAN+rVV10, 0.35 (39%) in optB88-vdW and 0.16 (18%) in RPBE. On average rev-vdW-DF2 put the 7 from the gas 0.56 eV (77%) too low, the 5 splittings on the surface 0.29 eV (31%) too low and the 3 recombinations 0.28 eV (22%) too high. In rev-vdW-DF2, 29 differences between them of over 0.2 eV (0.87 on average) were 58% off, and 86% had the right sign. So rev-vdW-DF2 missed our pass mark (0.2 eV and 25%, with differences under 50% off and 85% right in sign). RPBE met it. Trends between faces are barely tested. No measured case had a halogen, a precursor or a large ligand, or was on Mo or a silicide.", "A random 162 steps were searched again on PET-MAD alone, about three times as hard and from another seed. In rev-vdW-DF2 its top was over 0.1 eV lower (about 14% of a typical barrier) in 24, and that much higher in 11. Only 10 of the lower ones were converged saddles that lead to the products, and those were at most 0.5 eV lower.", "As a test of the program alone, VASP made r²SCAN+rVV10 single points on the same structures for 1099 steps of smaller fragments without spin. Its barriers differed from our DFT code's by a mean 0.004 eV (0.6% of their mean size), and by at most 0.03."], "outcome": "The top is a saddle that was converged on DFT's forces, with a negative curvature along its mode. DFT relaxations from its two sides gave the structures before and after it. Those could stop at 0.05 eV/Å, so either may be a shelf and no true minimum.", "top_above_the_reactants_eV": {"rev-vdW-DF2": 2.47, "r²SCAN+rVV10": 2.58, "optB88-vdW": 2.47, "RPBE": 2.64, "range": "0.17 eV, 7% of their mean size (0.11 eV without RPBE)"}, "reaction_energy_eV": {"rev-vdW-DF2": 0.79, "r²SCAN+rVV10": 0.8, "optB88-vdW": 0.79, "RPBE": 0.99, "range": "0.20 eV, 24% of their mean size (0.01 eV without RPBE)", "signs": "agree"}, "rates": {"about": "By transition-state theory, at kT/h over the highest in free energy of the top and the two sides, with no tunnelling, diffusion or count of equivalent paths. Where two fragments meet, a constant is per site, and is to be multiplied by both coverages. The adsorbate's atoms vibrate harmonically on a rigid slab, with imaginary modes and those under 50 cm⁻¹ raised to that, which understates the entropy of what is loosely bound.", "°C": [200, 300, 400], "forward": {"rev-vdW-DF2_zero_point_change_to_the_top_eV": -0.09, "rev-vdW-DF2_prefactor_over_the_top_at_300_°C_per_s": "6.6e+12", "log10_rate_constant_per_s": {"rev-vdW-DF2": [-12.6, -8.1, -5.0], "r²SCAN+rVV10": [-13.8, -9.1, -5.8], "optB88-vdW": [-12.6, -8.1, -4.9], "RPBE": [-14.4, -9.6, -6.2], "range": [1.8, 1.5, 1.3], "range_without_RPBE": [1.2, 1.0, 0.9]}}, "backward": {"rev-vdW-DF2_zero_point_change_to_the_top_eV": -0.07, "rev-vdW-DF2_prefactor_over_the_top_at_300_°C_per_s": "1.7e+13", "log10_rate_constant_per_s": {"rev-vdW-DF2": [-4.0, -0.9, 1.3], "r²SCAN+rVV10": [-5.1, -1.8, 0.5], "optB88-vdW": [-4.0, -0.9, 1.2], "RPBE": [-3.6, -0.6, 1.5], "range": [1.5, 1.2, 1.0], "range_without_RPBE": [1.1, 0.9, 0.8]}}}, "in_rev-vdW-DF2": {"apart": {"cyclo[CCCHCHCH]*": "C to 1 Si (×2)", "CHCHCHCC*": "C to 2 Pt and 2 Si; C to 1 Si (×2)"}, "along_the_path": {"before": {"eV_against_the_top_on_the_structures_mesh": -1.73, "parting_C1–C7_Å": 1.49, "bonded": "C to 1 Pt and 1 Si; C to 1 Si (×2)"}, "top": {"eV_against_the_top_on_the_structures_mesh": 0.0, "parting_C1–C7_Å": 2.65, "bonded": "C to 1 Pt and 1 Si; C to 1 Si (×2)"}, "after": {"eV_against_the_top_on_the_structures_mesh": -1.53, "parting_C1–C7_Å": 3.71, "bonded": "C to 1 Si (×2)"}}, "at_the_top": {"bonds_to_the_slab_Å": {"C1–Pt(s)": [2.06], "C1–Si(s)": [2.33], "C2–Si(s)": [1.93], "C7–Si(s)": [1.86]}, "own_bonds_Å": {"C1–C2": 1.33, "C2–C3": 1.42, "C3–H4": 1.09, "C3–C5": 1.4, "C5–H6": 1.1, "C5–C7": 1.41, "C7–H8": 1.1}, "bader_charge_e": -1.49, "bader_charges_e": {"C1": -0.25, "C2": -0.64, "C3": 0.02, "H4": 0.06, "C5": 0.02, "H6": 0.04, "C7": -0.77, "H8": 0.04}, "work_function_eV": {"clean": 5.07, "with_it": 4.79}, "d_band_centre_of_the_bonded_atoms_when_clean_eV": -3.52, "largest_move_of_a_slab_atom_Å": 0.12, "wavenumbers_cm-1": "210i 92 123 191 208 339 396 488 526 609 647 733 788 908 1023 1060 1136 1255 1374 1398 1545 3001 3032 3110", "structure_Å": "C1 0.00 0.00 1.09; C2 -0.21 1.18 1.67; C3 -1.19 1.57 2.61; H4 -1.11 2.48 3.20; C5 -2.28 0.71 2.70; H6 -2.99 0.87 3.53; C7 -2.50 -0.40 1.86; H8 -3.20 -1.15 2.24; Pt(s) -0.01 -0.34 -0.94; Si(s) 0.11 2.04 -0.03; Si(s) -2.29 -0.54 0.02"}}, "notes_on_the_results": {"doubts": ["CHCHCHCC* moves an atom of the slab by 0.87 Å, so it doesn't simply lie on the face as that was cut."]}, "run_times": ["a search for a fragment's poses with the learned potential PET-MAD (104 atoms): 634 s on 16 vCPUs (AMD EPYC).", "a search for a step's saddles with the learned potential PET-MAD (104 atoms): 1,925 s on 16 vCPUs (Intel Xeon).", "rev-vdW-DF2 search for a saddle and its ends in our DFT code, with the learned potential PET-MAD choosing the steps, 2 runs (104 atoms): 623 to 2,531 s each on 16 vCPUs (AMD EPYC, Intel Xeon).", "rev-vdW-DF2 relaxation of a slab in our DFT code (96 atoms): 43 s on 16 vCPUs (AMD EPYC).", "rev-vdW-DF2 single point on a slab in our DFT code, with a search for lower electronic states, 3 runs (96 to 104 atoms): 25 to 347 s each on 16 vCPUs (AMD EPYC).", "r²SCAN+rVV10 single point on a slab in our DFT code, with a search for lower electronic states, 2 runs (96 to 104 atoms): 137 to 162 s each on 16 vCPUs (AMD EPYC).", "optB88-vdW single point on a slab in our DFT code, with a search for lower electronic states, 2 runs (96 to 104 atoms): 42 to 55 s each on 16 vCPUs (AMD EPYC).", "RPBE single point on a slab in our DFT code, with a search for lower electronic states, 2 runs (96 to 104 atoms): 25 to 35 s each on 16 vCPUs (AMD EPYC).", "searches for saddles and their ends with a learned potential, and not DFT (104 atoms): 9 s on one shared H100.", "rev-vdW-DF2 force constants of an adsorbate by finite differences in our DFT code, 2 runs (104 atoms): 602 to 621 s each on 16 vCPUs (AMD EPYC)."]}